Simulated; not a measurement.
{"formula": "C9H14O4S", "space_group": "P-1", "property": "band gap under pressure", "method": {"name": "r²SCAN+rVV10, from cells of slightly less and more volume with the shape and atoms relaxed, at 0 K", "program": "dft", "known_error": "In our tests of r²SCAN on nine mostly stiff crystals without moments, the gap's dE/d ln V was on average 1.0 eV from the measured one and its dE/dP 7 meV per GPa, though a soft crystal's error per GPa can be many times that."}, "notes": ["Its molecules, chains or layers are only weakly bound to one another, so the modulus, and any slope per GPa, is rough.", "The remaining notes are on the crystal's structure and ground state.", "In a crystal of molecules, the gap in r²SCAN+rVV10 was typically 35 to 45% narrower than by G₀W₀ in our tests."], "caution": "Some of these results are doubtful; see the notes after them.", "values": {"gap_slope_with_pressure_meV_per_GPa": -27.4, "gap_slope_with_log_volume_eV": 0.35, "least_direct_gap_slope_with_log_volume_eV": 0.29, "hydrostatic_bulk_modulus_GPa": 12.8}, "structure": {"cell": {"a": 5.714, "b": 7.597, "c": 11.883, "alpha": 84.86, "beta": 78.42, "gamma": 71.21}, "sites": [["C", "2i", 0.0352, 0.2644, 0.1147], ["C", "2i", 0.0826, 0.1506, 0.7926], ["C", "2i", 0.2285, 0.7414, 0.8303], ["C", "2i", 0.2531, 0.7164, 0.4505], ["C", "2i", 0.2544, 0.8312, 0.708], ["C", "2i", 0.2873, 0.0184, 0.7154], ["C", "2i", 0.3068, 0.8657, 0.9016], ["C", "2i", 0.3211, 0.0379, 0.8369], ["C", "2i", 0.4154, 0.5448, 0.8314], ["H", "2i", 0.0326, 0.3173, 0.0262], ["H", "2i", 0.0898, 0.8804, 0.1722], ["H", "2i", 0.0893, 0.3584, 0.161], ["H", "2i", 0.0622, 0.2969, 0.7772], ["H", "2i", 0.1779, 0.1285, 0.1121], ["H", "2i", 0.202, 0.8545, 0.4101], ["H", "2i", 0.2458, 0.6133, 0.3942], ["H", "2i", 0.3642, 0.4548, 0.7805], ["H", "2i", 0.3936, 0.0701, 0.6418], ["H", "2i", 0.4382, 0.6792, 0.474], ["H", "2i", 0.4162, 0.7429, 0.6516], ["H", "2i", 0.4143, 0.4876, 0.9188], ["H", "2i", 0.3928, 0.4557, 0.2053], ["H", "2i", 0.4402, 0.1104, 0.8586], ["O", "2i", 0.0327, 0.8639, 0.6539], ["O", "2i", 0.0919, 0.5319, 0.6282], ["O", "2i", 0.2224, 0.2124, 0.4565], ["O", "2i", 0.359, 0.82, 0.9963], ["S", "2i", 0.0228, 0.713, 0.573]], "relaxed_in": "r²SCAN+rVV10", "starting_structure": "a measured one from the Crystallography Open Database"}, "ground_state": {"method": "r²SCAN+rVV10", "program": "dft", "energy_above_hull_meV_per_atom": 199, "band_gap_eV": 4.25, "magnetic_order": "none"}, "notes_on_the_results": {"notes": ["With 2% less and more volume (steps of 0.02 in ln V), and the shape and atoms relaxed, the pressure changes by +0.28 and −0.23 GPa, which is a bulk modulus of 12.8 GPa. Each 1% of volume changes a by 0.37%, b by 0.46% and c by 0.09%, and the angles too.", "The r²SCAN+rVV10 gap changes by −7 meV when squeezed and by +7 meV when stretched, so dE/d ln V is 0.35 eV and dE/dP is −27.4 meV per GPa.", "The least direct gap changes by −6 meV when squeezed and by +6 meV when stretched, so its dE/d ln V is 0.29 eV and its dE/dP is −22.6 meV per GPa.", "A slope of under 1 eV in the volume is within the method's error, so even its sign is unsure.", "The remaining notes are on the crystal's structure and ground state.", "Its volume ends 8% smaller than in the measured structure from which it began. The calculation leaves out thermal and zero-point expansion."]}, "run_times": {"this_property": ["r²SCAN+rVV10 relaxation in a fixed cell, 11 runs (56 atoms, 100 k-points): from 30 s (5 steps) to 2.5 min (11 steps) on 16 vCPUs, summing to 16 min.", "r²SCAN+rVV10 single point with band energies, 3 runs (56 atoms, 24 k-points, bands at 38 k-points): 11 to 18 s each on 16 vCPUs, summing to 46 s.", "Together these used 4.5 vCPU-hours."]}}